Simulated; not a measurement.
{"material": "amorphous SiO₂/largely crystalline HfO₂ with an oxide layer of 75% Ba and 25% Ge", "family": "dipole layers between amorphous silica and largely crystalline hafnia", "design": {"dopant": "Ba", "codopant": "Ge", "share": 25}, "added_cations_1e14_per_cm2": {"Ba": 5.44, "Ge": 1.81}, "method": "Learned potentials made this structure. NEP89 quenched the two films, and PET-MAD relaxed them, and then, with every mass set to 25 u, melted the middle of the stack at 5000 K, held it at 3200 K for 4.5 ps, cooled it to 1400 K in 9 ps and then to 100 K, and relaxed it. r²SCAN at 500 eV (PAW, Γ point, dipole correction) then relaxed it for up to 12 steps, towards 0.12 eV/Å. Atoms tagged 0 stayed where the potentials put them, and those tagged 2 moved as one body. The undoped stacks' and crystalline oxides' values were calculated beforehand in the DFT code, with the same PAW files. A threshold shift is the vacuum step of a blank, which is the same stack with a layer of HfO₂, less this stack's.", "check_against_measurements": "This method missed its check: for six elements, differences between mean shifts were 0.32 V off, where 0.25 was allowed and predicting no change gives 0.44. That supports a large change's direction, and not its size. The other quantities are unchecked. No measured shift was compared for Ba. No measured shift was compared for Ge.", "limits": "There is no silicon channel, gate metal or fixed charge, and the layer was put at the interface by hand. The potentials have no explicit long-range electrostatics. PET-MAD's energies favour large dipoles more than r²SCAN's do, so it probably exaggerates differences between layers. The slab's free faces can set its gap. The melt's height is fixed by an assumed volume for each oxide, which the added thickness mostly repeats.", "note": "This is one small glass. Its step scatters from glass to glass by 0.6 to 1.2 V, depending on the layer, so only the mean of many is a prediction. A state's shares are as the DFT code divides it among the atoms, and another division would give other shares.", "zero_of_the_shifts": "The blank only adds HfO₂ to HfO₂, which should shift nothing, yet its vacuum step lies 0.26 ± 0.05 V from that of the stack with no layer, for an unknown cause. So the zero of these shifts is unsure by about that much, and those from the blank were mostly more negative than the measured ones.", "threshold_shift_of_all_cells_V": {"mean": -1.152, "standard_error": 0.093, "cells": 126, "mean_from_the_stack_with_no_layer": -0.889}, "r2SCAN": {"vacuum_step_hafnia_less_silica_eV": -0.043, "slab_gap_eV": 3.782, "highest_filled_state_shares": {"O": 0.95, "Si": 0.0, "Hf": 0.04, "Ba": 0.02, "Ge": 0.0}, "lowest_empty_state_shares": {"O": 0.64, "Si": 0.14, "Hf": 0.02, "Ba": 0.19, "Ge": 0.01}, "threshold_shift_V": -1.597, "largest_force_left_eV_per_angstrom": 0.079, "dopants": {"Ba": {"effective_coordination_number": 4.83, "oxygen_bond_angstrom": 2.657, "share_of_its_oxygens_on_Si": 0.29, "share_of_its_oxygens_on_Hf": 0.68}, "Ge": {"effective_coordination_number": 4.37, "oxygen_bond_angstrom": 1.785, "share_of_its_oxygens_on_Si": 0.25, "share_of_its_oxygens_on_Hf": 0.62}}, "Si_O_Si_bridges": 45, "oxygens_on_one_Si": 6, "O_O_bonds": 0}, "HSE06_on_that_structure": {"vacuum_step_hafnia_less_silica_eV": -0.116, "slab_gap_eV": 4.657}, "structure_from_the_learned_potentials": {"cell_angstrom": [10.5, 10.5, 29.0], "elements": "O O Si O Si O Si O O O O Si O Si O O Si O O O O O O Si O O O O Si O O O Si Si Si O O Si O O Si O Si O O Si Si O O Si O Si Si O Si Si O O O O O O O O O O O Si O O Si Si O O Hf Hf O O O Hf Hf O O O O Hf Hf O Hf O Hf Hf O O O O O O O Hf Hf O O O O O O O O O Hf Hf O O O Hf Hf O O Hf O Hf O O O O Hf O Hf Hf O Hf Hf O O O O O Hf O Hf O O O Ba O O Ba Ba Ba Ba Ba O O O O O Ge O O Ge O", "tags": "000011001110110101010000001100001000010110110011101011110100011001001010111221221112122122212111212211112111122112121222212221112221122212121221111111111111111111", "positions_angstrom": [[2.664, 7.051, 7.223], [5.564, 3.476, 7.694], [6.219, 0.589, 6.724], [2.446, 10.055, 8.634], [4.318, 4.145, 11.568], [6.515, 10.474, 9.896], [6.163, 3.412, 6.194], [1.375, 8.033, 5.19], [8.339, 9.686, 11.549], [6.824, 6.513, 9.846], [0.019, 7.614, 11.996], [8.824, 4.387, 7.012], [5.094, 5.652, 11.636], [6.062, 1.981, 13.158], [7.292, 1.156, 7.836], [0.554, 5.393, 10.667], [5.41, 6.345, 5.7], [4.22, 7.086, 9.596], [6.736, 7.254, 5.391], [0.062, 9.862, 9.881], [0.376, 8.959, 7.442], [8.032, 5.595, 7.692], [9.531, 3.603, 8.252], [0.558, 3.048, 8.274], [3.46, 4.846, 8.273], [6.916, 9.828, 5.99], [6.07, 0.422, 12.404], [6.81, 2.703, 10.035], [0.179, 8.973, 5.843], [4.008, 6.889, 5.006], [3.392, 2.081, 8.295], [5.607, 4.732, 5.377], [1.267, 4.029, 11.108], [7.649, 8.38, 6.182], [3.836, 6.4, 8.15], [9.908, 4.815, 5.871], [5.872, 1.86, 5.727], [9.562, 0.1, 10.877], [5.21, 6.528, 7.299], [1.342, 7.718, 9.601], [0.296, 1.932, 13.162], [7.77, 8.082, 7.792], [5.467, 6.946, 10.635], [9.329, 6.921, 9.644], [9.162, 8.438, 5.544], [3.307, 0.58, 7.672], [8.007, 6.821, 8.746], [10.461, 0.685, 12.11], [0.296, 3.304, 12.217], [0.934, 4.253, 5.766], [2.706, 4.338, 11.795], [4.21, 3.451, 8.558], [7.31, 1.354, 9.433], [5.557, 1.389, 14.574], [1.104, 9.154, 8.865], [6.694, 9.834, 11.351], [0.987, 2.714, 5.144], [4.451, 3.512, 10.129], [1.383, 4.032, 7.295], [1.86, 5.415, 5.133], [4.829, 0.07, 7.42], [1.181, 3.068, 9.779], [8.867, 1.265, 10.019], [2.594, 0.757, 6.217], [7.766, 3.491, 6.212], [7.423, 2.785, 13.157], [0.278, 0.039, 5.337], [2.464, 6.873, 5.603], [5.853, 8.368, 11.442], [0.528, 1.597, 7.526], [0.211, 7.006, 10.568], [1.073, 1.298, 5.996], [6.14, 3.245, 16.508], [2.176, 6.295, 19.01], [8.8, 5.13, 19.823], [2.416, 8.618, 23.573], [0.946, 8.621, 22.179], [1.832, 1.098, 18.863], [8.917, 8.629, 21.972], [2.418, 1.616, 23.572], [8.929, 8.55, 19.884], [7.534, 10.211, 20.183], [7.583, 8.638, 18.226], [1.271, 10.369, 23.994], [6.29, 7.034, 16.494], [2.418, 5.114, 23.57], [10.334, 3.367, 22.457], [9.72, 1.668, 18.183], [7.671, 5.12, 23.557], [3.716, 6.867, 23.943], [5.08, 6.868, 22.467], [3.506, 1.798, 19.798], [3.714, 10.367, 23.948], [7.038, 1.565, 18.522], [1.026, 3.055, 16.54], [5.438, 0.148, 16.774], [8.917, 1.618, 21.975], [4.833, 6.725, 20.354], [0.949, 5.117, 22.174], [5.078, 10.368, 22.47], [3.558, 5.216, 19.875], [7.636, 3.398, 20.145], [2.35, 3.533, 19.699], [9.548, 6.745, 16.262], [3.663, 8.622, 21.987], [4.822, 5.147, 18.284], [10.077, 6.851, 20.337], [4.861, 3.406, 20.336], [4.692, 0.131, 20.182], [6.193, 8.62, 22.174], [5.082, 3.367, 22.467], [8.079, 8.036, 16.288], [10.119, 3.252, 20.324], [6.195, 1.616, 22.18], [10.262, 4.844, 18.254], [10.336, 6.869, 22.456], [0.682, 6.612, 17.551], [8.968, 6.872, 23.925], [6.525, 10.366, 23.992], [7.67, 8.62, 23.559], [8.921, 5.12, 21.972], [6.11, 6.866, 18.589], [1.27, 3.368, 23.994], [8.966, 10.371, 23.935], [3.667, 1.615, 21.986], [0.268, 8.509, 18.35], [0.194, 10.433, 17.661], [10.059, 10.336, 20.189], [7.672, 1.617, 23.563], [10.332, 10.371, 22.46], [3.715, 3.364, 23.943], [6.075, 10.182, 18.718], [8.553, 1.511, 19.915], [6.195, 5.12, 22.173], [6.526, 3.372, 23.988], [1.273, 6.866, 23.988], [2.012, 6.645, 16.203], [8.965, 3.37, 23.928], [0.736, 3.044, 18.627], [3.667, 5.114, 21.986], [6.19, 3.455, 18.67], [0.949, 1.62, 22.178], [6.527, 6.87, 23.986], [3.516, 2.477, 15.754], [5.302, 9.249, 14.636], [1.517, 0.228, 16.146], [1.805, 1.749, 13.785], [8.238, 4.163, 11.214], [2.729, 8.728, 19.669], [4.022, 5.214, 15.861], [10.202, 9.105, 13.971], [8.682, 3.583, 15.816], [4.516, 2.137, 18.143], [9.333, 9.749, 16.464], [4.976, 8.522, 18.441], [7.663, 8.656, 14.501], [7.608, 6.862, 20.003], [1.88, 1.855, 15.576], [7.445, 5.048, 18.249], [4.904, 3.093, 12.641], [5.094, 1.823, 16.314], [9.824, 1.904, 14.39]]}, "structure_after_r2SCAN": {"cell_angstrom": [10.5, 10.5, 29.0], "elements": "O O Si O Si O Si O O O O Si O Si O O Si O O O O O O Si O O O O Si O O O Si Si Si O O Si O O Si O Si O O Si Si O O Si O Si Si O Si Si O O O O O O O O O O O Si O O Si Si O O Hf Hf O O O Hf Hf O O O O Hf Hf O Hf O Hf Hf O O O O O O O Hf Hf O O O O O O O O O Hf Hf O O O Hf Hf O O Hf O Hf O O O O Hf O Hf Hf O Hf Hf O O O O O Hf O Hf O O O Ba O O Ba Ba Ba Ba Ba O O O O O Ge O O Ge O", "tags": "000011001110110101010000001100001000010110110011101011110100011001001010111221221112122122212111212211112111122112121222212221112221122212121221111111111111111111", "positions_angstrom": [[2.664, 7.051, 7.223], [5.564, 3.476, 7.694], [6.219, 0.589, 6.724], [2.446, 10.055, 8.634], [4.267, 4.097, 11.58], [6.491, 10.404, 9.833], [6.163, 3.412, 6.194], [1.375, 8.033, 5.19], [8.291, 9.623, 11.504], [6.803, 6.476, 9.829], [0.001, 7.687, 11.977], [8.824, 4.387, 7.012], [5.067, 5.604, 11.636], [5.919, 1.858, 13.176], [7.292, 1.156, 7.836], [0.492, 5.384, 10.735], [5.41, 6.345, 5.7], [4.205, 7.068, 9.598], [6.736, 7.254, 5.391], [0.044, 9.847, 9.846], [0.376, 8.959, 7.442], [8.032, 5.595, 7.692], [9.531, 3.603, 8.252], [0.558, 3.048, 8.274], [3.46, 4.846, 8.273], [6.916, 9.828, 5.99], [6.024, 0.368, 12.322], [6.76, 2.64, 10.059], [0.179, 8.973, 5.843], [4.008, 6.889, 5.006], [3.392, 2.081, 8.295], [5.607, 4.732, 5.377], [1.211, 4.008, 11.133], [7.649, 8.38, 6.182], [3.836, 6.4, 8.15], [9.908, 4.815, 5.871], [5.872, 1.86, 5.727], [9.527, 0.04, 10.853], [5.21, 6.528, 7.299], [1.327, 7.694, 9.595], [0.189, 1.85, 13.159], [7.77, 8.082, 7.792], [5.451, 6.89, 10.633], [9.314, 6.92, 9.644], [9.162, 8.438, 5.544], [3.307, 0.58, 7.672], [7.998, 6.813, 8.751], [10.401, 0.625, 12.08], [0.266, 3.236, 12.226], [0.934, 4.253, 5.766], [2.662, 4.323, 11.789], [4.21, 3.451, 8.558], [7.28, 1.309, 9.436], [5.374, 1.123, 14.504], [1.106, 9.137, 8.867], [6.652, 9.781, 11.297], [0.987, 2.714, 5.144], [4.43, 3.502, 10.13], [1.383, 4.032, 7.295], [1.86, 5.415, 5.133], [4.829, 0.07, 7.42], [1.166, 3.078, 9.778], [8.826, 1.218, 10.015], [2.594, 0.757, 6.217], [7.766, 3.491, 6.212], [7.241, 2.727, 13.233], [0.278, 0.039, 5.337], [2.464, 6.873, 5.603], [5.823, 8.315, 11.419], [0.528, 1.597, 7.526], [0.182, 7.005, 10.586], [1.073, 1.298, 5.996], [5.915, 2.784, 16.547], [1.891, 5.731, 19.018], [8.52, 4.616, 19.826], [2.123, 8.083, 23.559], [0.653, 8.086, 22.166], [1.589, 0.551, 18.82], [8.623, 8.094, 21.958], [2.125, 1.081, 23.559], [8.626, 8.026, 19.87], [7.25, 9.683, 20.15], [7.306, 8.112, 18.195], [0.977, 9.834, 23.98], [6.063, 6.492, 16.45], [2.124, 4.579, 23.557], [10.041, 2.832, 22.444], [9.487, 1.168, 18.173], [7.378, 4.584, 23.543], [3.422, 6.331, 23.929], [4.787, 6.333, 22.453], [3.251, 1.247, 19.785], [3.421, 9.832, 23.934], [6.819, 1.051, 18.496], [0.856, 2.681, 16.595], [5.33, -0.348, 16.631], [8.624, 1.083, 21.961], [4.538, 6.215, 20.318], [0.656, 4.581, 22.16], [4.785, 9.833, 22.456], [3.294, 4.671, 19.864], [7.363, 2.872, 20.147], [2.099, 2.98, 19.694], [9.223, 6.181, 16.314], [3.37, 8.087, 21.973], [4.553, 4.612, 18.27], [9.788, 6.328, 20.305], [4.585, 2.865, 20.316], [4.433, -0.418, 20.172], [5.899, 8.084, 22.16], [4.788, 2.832, 22.453], [7.822, 7.537, 16.257], [9.842, 2.729, 20.322], [5.901, 1.081, 22.167], [9.965, 4.314, 18.263], [10.042, 6.333, 22.442], [0.416, 6.079, 17.571], [8.674, 6.336, 23.911], [6.231, 9.831, 23.978], [7.376, 8.084, 23.545], [8.627, 4.585, 21.958], [5.834, 6.358, 18.567], [0.977, 2.833, 23.98], [8.672, 9.836, 23.922], [3.373, 1.08, 21.973], [0.079, 7.991, 18.303], [-0.042, 9.931, 17.684], [9.782, 9.806, 20.124], [7.379, 1.082, 23.549], [10.039, 9.836, 22.446], [3.421, 2.828, 23.929], [5.804, 9.69, 18.671], [8.294, 0.989, 19.894], [5.901, 4.584, 22.159], [6.232, 2.836, 23.974], [0.98, 6.33, 23.974], [1.717, 6.043, 16.212], [8.672, 2.835, 23.914], [0.471, 2.541, 18.642], [3.373, 4.579, 21.973], [5.935, 2.926, 18.685], [0.655, 1.084, 22.164], [6.233, 6.335, 23.973], [3.325, 1.976, 15.814], [5.149, 8.928, 14.44], [1.146, -0.148, 16.055], [1.648, 1.575, 13.829], [8.165, 4.069, 11.33], [2.49, 8.174, 19.656], [3.805, 4.734, 15.837], [9.839, 9.142, 13.999], [8.448, 3.432, 15.92], [4.331, 1.487, 18.149], [9.07, 9.253, 16.487], [4.708, 8.027, 18.362], [7.452, 8.184, 14.446], [7.309, 6.356, 20.003], [1.66, 1.478, 15.62], [7.173, 4.539, 18.261], [4.77, 3.002, 12.653], [4.926, 1.345, 16.299], [9.63, 1.818, 14.308]]}, "run_times": ["melt and quench of 2 cells with the learned potential PET-MAD, 64 runs (162 atoms): 2,371 to 5,927 s each on 4 vCPUs (AMD EPYC, Intel Xeon).", "r²SCAN relaxation, 126 runs (162 atoms): 121 to 983 s each on 16 vCPUs (AMD EPYC, Intel Xeon).", "HSE06 single point, 4 runs (162 atoms): 377 to 1,024 s each on 16 vCPUs (AMD EPYC, Intel Xeon).", "r²SCAN relaxation (162 atoms): 635 s on 16 vCPUs (AMD EPYC)."]}